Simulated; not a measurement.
{"formula": "MgCr2O4", "space_group": "Cmcm", "property": "relaxed structure and ground state", "method": {"name": "r²SCAN+D4", "program": "dft", "in_general": "The crystal is relaxed with density functional theory in a plane-wave PAW code, using r²SCAN+D4, with spin. That is r²SCAN, a meta-GGA functional, with the D4 correction for dispersion forces. DFT starts from a learned potential's guess (PET-MAD or PET-OMat) where that lies near the starting structure, and from the starting structure too where the guess goes far. A few collinear magnetic orders are tried wherever a moment survives, and the relaxation keeps the starting symmetry unless such an order lowers it. All this is at 0 K, for perfectly ordered crystals, without zero-point energy, spin–orbit coupling or a Hubbard U. D4 adds an attraction between pairs of atoms, whose strength goes by their elements, their numbers of neighbours and their estimated charges, and a term for triples. For many elements the pairs' strength can change abruptly with the number of neighbours, which put steps of up to 40 meV per atom in the energies of their measured crystals as we scaled the cells. Such steps turned up with Be, Na, Mg, K, Ca, Cr, Mn, Fe, Co, Ni, Rb, Sr, Tc, Ru, Pd, In, Sn, Cs, Ba, Eu, Re, Os, Tl and Pb, though seldom with some of them. Smaller ones, of up to about 7 meV per atom, also turned up with some of the other elements, most often Mo and W."}, "notes": ["The dispersion term of r²SCAN+D4 can change abruptly with an atom's number of neighbours. As we scaled measured crystals' cells, this put steps of up to 29 meV per atom in the energies of some with Mg, and of up to 41 meV per atom in the energies of some with Cr. We didn't check this crystal or its elements' references for such a step. One could make its cell and energy wrong."], "caution": "Some of these results are doubtful; see the notes after them.", "values": {"volume_Å3_per_atom": 9.24, "density_g_per_cm3": 4.93, "formation_energy_eV_per_atom": -2.592, "band_gap_eV": 2.13, "least_direct_gap_eV": 2.27, "magnetic_order": "antiferromagnetic", "net_spin_moment_μB_per_formula_unit": 0.0, "largest_atomic_spin_moment_μB": 2.33}, "structure": {"cell": {"a": 2.835, "b": 9.464, "c": 9.649}, "sites": [["Mg", "4c", 0, 0.1131, 0.25], ["Cr", "8f", 0, 0.3677, 0.0714], ["O", "4a", 0, 0, 0], ["O", "4c", 0, 0.4619, 0.25], ["O", "8f", 0, 0.2718, 0.6144]], "relaxed_in": "r²SCAN+D4", "starting_structure": "a calculated one from the Materials Project", "before_relaxation": {"space_group": "Cmcm", "cell": {"a": 2.926, "b": 9.672, "c": 9.829}, "sites": [["Mg", "4c", 0, 0.1092, 0.25], ["Cr", "8f", 0, 0.3668, 0.0717], ["O", "4a", 0, 0, 0], ["O", "4c", 0, 0.4633, 0.25], ["O", "8f", 0, 0.2703, 0.6136]]}}, "notes_on_the_results": {"notes": ["Relaxed MgCr₂O₄: space group Cmcm, 14 atoms in the primitive cell, 9.24 Å³ per atom, 4.93 g/cm³", "Neighbours: Mg has 8 O (2 at 2.01, 4 at 2.21 and 2 at 2.64 Å). Cr has 6 O (1 at 1.94, 2 at 1.98 and 3 at 2.01 Å) [CrO₆ octahedron, angles 83 to 97°]. O1 has 4 Cr at 2.01 Å and 2 Mg at 2.64 Å. O2 has 2 Cr at 1.94 Å and 2 Mg at 2.01 Å. O3 has 3 Cr (2 at 1.98 and 1 at 2.01 Å) and 2 Mg at 2.21 Å. The shortest Mg–Mg distance is 2.83 Å, Cr–Cr 2.83 Å and Mg–Cr 2.96 Å.", "Formation energy: −2.592 eV per atom, from hcp Mg (space group P6_3/mmc), antiferromagnetic bcc Cr (space group Im-3m) and O₂ molecules.", "Magnetism: antiferromagnetic, with no net moment. Spins are opposed in all of the Cr–Cr pairs at 2.83 Å and in all at 2.86 Å. The pairs that O bridges at over 140° are Cr–O–Cr at 4.03 Å (180°), all parallel. The moments within atomic spheres, whose radii are about 0.4 of each atom's shortest bond and so grow with it, are Cr ±2.33, O2 ±0.04 μB.", "This is the lowest state found from 14 collinear starts. On the structure relaxed from parallel spins, rougher runs with fewer k-points give the states these energies in meV per Cr, by the share of Cr–Cr pairs that are opposed: this order (all at 2.87 Å, all at 2.88 Å, none at 3.43 Å and none at 4.07 Å), −73; all at 2.87 Å, none at 2.88 Å, none at 3.43 Å and all at 4.07 Å, −70; all at 2.87 Å, all at 2.88 Å, all at 3.43 Å and none at 4.07 Å, −70; all at 2.87 Å, none at 2.88 Å, all at 3.43 Å and all at 4.07 Å, −68; parallel, 0. With each relaxed and with the full k-points, this state lies 84 meV per Cr below parallel spins. The list leaves out further states, from −44 up.", "This order shifts atoms by up to 0.01 Å, which is averaged out in the structure above.", "Band gap (r²SCAN+D4): 2.13 eV, indirect. The least direct gap is 2.27 eV. That is in the zone of the magnetic cell, which is twice as large as the crystal's primitive cell and folds its bands."]}, "run_times": {"this_calculation": ["r²SCAN+D4 single point, 16 runs: from 6 s (14 atoms, 48 k-points, spin-polarised, light settings) to 15 s (28 atoms, 24 k-points, spin-polarised, light settings) on 4 vCPUs, summing to 2.3 min.", "r²SCAN+D4 single point, 4 runs (spin-polarised): from 11 s (14 atoms, 324 k-points) to 16 s (28 atoms, 160 k-points) on 16 vCPUs, summing to 54 s.", "r²SCAN+D4 relaxation, 4 runs (spin-polarised, 6 steps): from 6 s (14 atoms, 80 k-points) to 16 s (28 atoms, 40 k-points) on 16 vCPUs, summing to 50 s.", "r²SCAN+D4 single point with band energies, 3 runs (28 atoms, 160 k-points, spin-polarised): from 13 s (bands at 10 k-points) to 21 s (bands at 109 k-points) on 16 vCPUs (AMD EPYC), summing to 48 s.", "Together these used 50 vCPU-minutes."]}}